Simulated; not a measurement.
{"material": "amorphous SiO₂/largely crystalline HfO₂ with an oxide layer of Gd, at 3.6×10¹⁴ cations/cm²", "family": "thinner and thicker dipole layers between amorphous silica and largely crystalline hafnia", "design": {"dopant": "Gd", "codopant": null, "share": 50, "cations": 4}, "added_cations_1e14_per_cm2": {"Gd": 3.63}, "method": "Learned potentials made this structure. NEP89 quenched the two films, and PET-MAD relaxed them, and then, with every mass set to 25 u, melted the middle of the stack at 5000 K, held it at 3200 K for 4.5 ps, cooled it to 1400 K in 9 ps and then to 100 K, and relaxed it. r²SCAN in VASP at 420 eV (PAW, Γ point, dipole correction) then relaxed it for up to 12 steps, towards 0.12 eV/Å. Atoms tagged 0 stayed where the potentials put them, and those tagged 2 moved as one body. A threshold shift is the vacuum step of a blank, which is the same stack with a layer of HfO₂, less this stack's. The learned potential is poor for open 4f shells, so it melted Y in place of Gd, and only the DFT relaxation tells the two apart. There Gd is trivalent, with its 4f electrons held in the core, so their levels are left out of the gap. Our DFT code has no PAW file of Eu, Gd or Yb with 4f in the core, so VASP calculated these cells. The undoped ones are our DFT code's. The blank's layer has as many cations as this one. What HSE06 adds to the blank is taken from a blank with eight. No cell was tested for whether bonds still join the silica to the hafnia.", "check_against_measurements": "At this dose the method failed its check. With La, Al and Y, mean shifts from the blank were 0.165 V off, where predicting no shift gives 0.166, though the three came out in the measured order. From the stack with no layer, which wasn't the check's zero, they were 0.05 V off. The measured values were interpolated or scaled from other doses, and the other elements and quantities are unchecked at this one. Measured with Gd alone, in other stacks: about −0.35 V from a cap of unknown dose, though +0.11 V without the gate's silicon overlayer (Caraveo-Frescas et al., Applied Physics Letters, 2012).", "limits": "There is no silicon channel, gate metal or fixed charge, and the layer was put at the interface by hand. The potentials have no explicit long-range electrostatics. PET-MAD's energies favour large dipoles more than r²SCAN's do, so it probably exaggerates differences between layers. The slab's free faces can set its gap. The melt's height is fixed by an assumed volume for each oxide, which the added thickness mostly repeats.", "note": "This is one small glass. Its step scatters from glass to glass by 0.6 to 1.2 V, depending on the layer, so only the mean of many is a prediction. A state's shares are of its weight inside VASP's PAW spheres, and another division would give other shares.", "zero_of_the_shifts": "The blank only adds HfO₂ to HfO₂, which should shift nothing, yet its vacuum step lies 0.21 ± 0.05 V from that of the stack with no layer, for an unknown cause. So the zero of these shifts is unsure by about that much, and those from the blank were mostly more negative than the measured ones.", "threshold_shift_of_all_cells_V": {"mean": -0.266, "standard_error": 0.08, "cells": 127, "mean_from_the_stack_with_no_layer": -0.051}, "r2SCAN": {"vacuum_step_hafnia_less_silica_eV": -0.661, "slab_gap_eV": 4.421, "highest_filled_state_shares": {"Si": 0.0, "O": 0.9, "Hf": 0.06, "Gd": 0.03}, "lowest_empty_state_shares": {"Si": 0.0, "O": 0.14, "Hf": 0.83, "Gd": 0.02}, "threshold_shift_V": -1.051, "largest_force_left_eV_per_angstrom": 0.106, "dopants": {"Gd": {"effective_coordination_number": 5.03, "oxygen_bond_angstrom": 2.272, "share_of_its_oxygens_on_Si": 0.53, "share_of_its_oxygens_on_Hf": 0.63}}, "Si_O_Si_bridges": 43, "oxygens_on_one_Si": 10, "O_O_bonds": 0}, "structure_from_the_learned_potentials": {"cell_angstrom": [10.5, 10.5, 28.0], "elements": "Si O Si O O O O Si Si Si O Si Si O O O O O Si O O O Si Si O O Si O O Si Si O Si O O O O O Si O O Si O O O O O Si Si O O O O Si Si O O O O O O Si Si O O O O Si O Si O O O Hf Hf O Hf Hf O Hf Hf O O O O O O O O O Hf Hf Hf O O O O O O O Hf Hf Hf Hf O O O O Hf O O O Hf O O Hf O O O O O Hf O O O O O Hf O O O O Hf O Hf Hf Hf Hf O O O O O Hf Gd O O O Gd Gd O O Gd O", "tags": "1111100100001101100111010101011000010011100001010010110000011100101110112221112112112111112221111212111212121111121222121121221211121111121112211111111111", "positions_angstrom": [[6.555, 6.813, 9.719], [2.959, 8.954, 13.963], [1.942, 4.326, 10.558], [3.626, 0.983, 12.152], [7.177, 0.224, 9.79], [4.228, 0.771, 5.976], [3.615, 0.023, 8.33], [10.139, 6.061, 10.08], [8.544, 1.323, 6.092], [1.654, 8.799, 6.596], [7.317, 7.693, 6.073], [6.32, 3.353, 6.128], [6.144, 7.36, 15.009], [8.942, 4.98, 9.954], [10.498, 6.438, 8.517], [6.716, 5.675, 10.898], [9.866, 7.354, 11.045], [3.289, 8.769, 6.427], [4.272, 9.977, 6.945], [7.185, 8.182, 10.267], [0.207, 9.68, 12.175], [6.42, 8.914, 14.699], [1.027, 1.058, 5.807], [5.651, 3.015, 9.131], [3.034, 5.487, 7.993], [4.454, 2.194, 9.86], [7.544, 6.204, 6.716], [0.726, 5.251, 11.002], [8.376, 9.32, 7.956], [9.411, 2.924, 12.981], [7.717, 4.371, 10.825], [3.107, 3.1, 7.102], [0.102, 6.146, 6.937], [7.594, 2.522, 5.543], [7.888, 10.376, 5.676], [9.9, 1.738, 11.952], [9.104, 5.886, 6.409], [1.35, 9.315, 8.138], [3.189, 1.733, 10.853], [9.776, 0.13, 9.884], [2.6, 5.753, 13.935], [2.081, 4.222, 7.637], [1.308, 1.248, 7.413], [0.946, 4.78, 6.63], [2.177, 1.953, 5.029], [2.403, 3.074, 11.41], [8.712, 1.345, 7.736], [6.926, 9.623, 11.003], [7.343, 9.203, 6.676], [6.665, 4.953, 6.135], [8.799, 2.074, 14.233], [1.139, 9.95, 5.549], [5.627, 9.483, 11.89], [4.07, 5.657, 9.206], [8.544, 0.18, 8.86], [5.803, 9.532, 7.068], [6.145, 2.661, 7.606], [0.892, 7.412, 6.288], [7.179, 6.339, 8.294], [8.25, 3.815, 12.238], [1.53, 3.773, 9.082], [9.693, 0.212, 11.501], [2.012, 0.276, 8.524], [4.918, 3.121, 5.291], [3.242, 5.38, 10.595], [10.025, 1.533, 5.447], [2.022, 0.938, 9.988], [0.485, 8.064, 12.06], [5.158, 4.534, 8.95], [3.613, 2.255, 5.802], [4.916, 7.014, 9.507], [8.202, 10.121, 12.032], [2.117, 9.594, 21.122], [9.123, 7.923, 22.252], [0.384, 5.486, 20.644], [0.389, 6.291, 18.769], [9.149, 2.629, 20.057], [9.068, 2.68, 16.2], [9.132, 4.497, 21.15], [1.39, 8.902, 15.161], [5.461, 7.754, 18.462], [7.374, 6.678, 22.38], [6.973, 3.138, 10.076], [7.372, 1.031, 19.845], [5.621, 1.531, 21.827], [2.293, 1.915, 18.076], [7.278, 8.671, 18.856], [5.503, 6.947, 16.536], [4.344, 3.845, 15.778], [3.886, 1.246, 15.918], [3.864, 0.195, 21.659], [7.365, 0.195, 21.671], [5.62, 7.931, 22.246], [3.637, 8.796, 18.664], [3.892, 3.554, 19.644], [1.946, 4.583, 16.207], [9.158, 7.198, 16.839], [3.876, 9.117, 22.962], [2.046, 10.083, 16.783], [9.124, 1.527, 21.842], [0.357, 0.408, 17.777], [5.76, 2.304, 15.936], [3.82, 0.203, 17.836], [3.884, 5.49, 20.642], [2.056, 7.245, 16.283], [2.123, 1.531, 21.824], [3.829, 6.214, 18.632], [2.112, 7.024, 20.446], [7.886, 5.645, 16.71], [3.888, 0.932, 19.798], [9.302, 2.007, 18.082], [7.201, 3.692, 16.352], [2.134, 2.626, 20.09], [5.634, 4.503, 21.139], [0.404, 3.574, 19.665], [0.363, 0.193, 21.67], [5.614, 7.023, 20.44], [3.873, 6.676, 22.383], [9.565, 4.608, 16.266], [0.369, 9.113, 22.971], [5.57, 1.712, 17.987], [7.209, 0.106, 18.064], [7.363, 9.116, 22.971], [6.105, 1.334, 14.268], [2.133, 4.501, 21.141], [0.374, 6.672, 22.389], [7.383, 3.544, 19.644], [7.389, 5.487, 20.642], [0.45, 0.984, 19.789], [0.536, 1.923, 16.112], [7.588, 1.048, 16.304], [5.622, 9.596, 21.11], [3.611, 5.73, 15.624], [9.102, 9.942, 17.801], [2.387, 2.66, 16.255], [9.297, 7.992, 18.584], [5.628, 2.594, 20.022], [2.12, 7.926, 22.251], [5.524, 9.674, 17.397], [0.656, 8.919, 18.613], [10.168, 9.876, 15.225], [9.126, 7.02, 20.444], [9.117, 9.59, 21.125], [2.056, 7.435, 18.408], [3.504, 7.123, 12.5], [7.239, 6.056, 18.61], [4.919, 6.707, 14.17], [7.431, 6.403, 14.926], [4.622, 10.42, 13.624], [8.119, 10.39, 14.486], [0.424, 7.565, 13.646], [1.91, 7.845, 11.404], [0.478, 5.56, 14.778], [0.034, 3.89, 13.563]]}, "structure_after_r2SCAN": {"cell_angstrom": [10.5, 10.5, 28.0], "elements": "Si O Si O O O O Si Si Si O Si Si O O O O O Si O O O Si Si O O Si O O Si Si O Si O O O O O Si O O Si O O O O O Si Si O O O O Si Si O O O O O O Si Si O O O O Si O Si O O O Hf Hf O Hf Hf O Hf Hf O O O O O O O O O Hf Hf Hf O O O O O O O Hf Hf Hf Hf O O O O Hf O O O Hf O O Hf O O O O O Hf O O O O O Hf O O O O Hf O Hf Hf Hf Hf O O O O O Hf Gd O O O Gd Gd O O Gd O", "tags": "1111100100001101100111010101011000010011100001010010110000011100101110112221112112112111112221111212111212121111121222121121221211121111121112211111111111", "positions_angstrom": [[6.579, 6.799, 9.723], [3.171, 8.906, 13.799], [1.958, 4.328, 10.567], [3.72, 0.991, 12.122], [7.179, 0.223, 9.776], [4.228, 0.771, 5.976], [3.615, 0.023, 8.33], [10.163, 6.107, 10.09], [8.544, 1.323, 6.092], [1.654, 8.799, 6.596], [7.317, 7.693, 6.073], [6.32, 3.353, 6.128], [6.446, 7.251, 14.736], [8.944, 5.046, 10.009], [10.498, 6.438, 8.517], [6.698, 5.674, 10.918], [9.948, 7.427, 11.031], [3.289, 8.769, 6.427], [4.272, 9.977, 6.945], [7.274, 8.15, 10.226], [0.234, 9.754, 12.191], [6.717, 8.816, 14.483], [1.027, 1.058, 5.807], [5.666, 3.033, 9.124], [3.034, 5.487, 7.993], [4.455, 2.225, 9.833], [7.544, 6.204, 6.716], [0.763, 5.294, 10.984], [8.376, 9.32, 7.956], [9.505, 2.914, 12.837], [7.722, 4.383, 10.846], [3.107, 3.1, 7.102], [0.102, 6.146, 6.937], [7.594, 2.522, 5.543], [7.888, 10.376, 5.676], [9.917, 1.801, 11.694], [9.104, 5.886, 6.409], [1.35, 9.315, 8.138], [3.215, 1.739, 10.844], [9.822, 0.046, 9.811], [2.822, 5.765, 13.659], [2.081, 4.222, 7.637], [1.308, 1.248, 7.413], [0.946, 4.78, 6.63], [2.177, 1.953, 5.029], [2.421, 3.07, 11.413], [8.712, 1.345, 7.736], [6.968, 9.58, 10.959], [7.343, 9.203, 6.676], [6.665, 4.953, 6.135], [9.083, 1.945, 14.07], [1.139, 9.95, 5.549], [5.626, 9.35, 11.77], [4.083, 5.654, 9.191], [8.544, 0.18, 8.86], [5.803, 9.532, 7.068], [6.145, 2.661, 7.606], [0.892, 7.412, 6.288], [7.179, 6.339, 8.294], [8.239, 3.777, 12.24], [1.545, 3.771, 9.087], [9.733, 0.233, 11.411], [2.012, 0.276, 8.524], [4.918, 3.121, 5.291], [3.269, 5.361, 10.572], [10.025, 1.533, 5.447], [2.039, 0.937, 9.992], [0.599, 8.141, 12.001], [5.188, 4.557, 8.919], [3.613, 2.255, 5.802], [4.927, 7.014, 9.543], [8.251, 10.105, 11.946], [2.415, 9.453, 20.817], [9.421, 7.782, 21.948], [0.682, 5.345, 20.339], [0.679, 6.162, 18.472], [9.456, 2.491, 19.781], [9.371, 2.62, 15.991], [9.43, 4.356, 20.845], [1.69, 8.813, 15.051], [5.691, 7.657, 18.184], [7.672, 6.537, 22.076], [6.995, 3.166, 10.053], [7.649, 0.912, 19.568], [5.919, 1.39, 21.522], [2.633, 1.867, 17.788], [7.509, 8.521, 18.563], [5.894, 6.811, 16.287], [4.624, 3.766, 15.454], [4.188, 1.169, 15.648], [4.162, 0.054, 21.355], [7.663, 0.054, 21.366], [5.918, 7.79, 21.941], [3.896, 8.698, 18.392], [4.19, 3.432, 19.375], [2.237, 4.513, 15.93], [9.43, 7.11, 16.496], [4.174, 8.976, 22.658], [2.394, 10.032, 16.539], [9.422, 1.386, 21.538], [0.574, 0.25, 17.404], [6.053, 2.249, 15.708], [4.097, 0.127, 17.585], [4.182, 5.349, 20.338], [2.388, 7.152, 16.045], [2.42, 1.39, 21.52], [4.13, 6.105, 18.33], [2.41, 6.883, 20.141], [8.118, 5.561, 16.424], [4.17, 0.82, 19.523], [9.628, 1.884, 17.811], [7.484, 3.62, 16.076], [2.428, 2.486, 19.8], [5.932, 4.362, 20.835], [0.7, 3.437, 19.39], [0.661, 0.052, 21.365], [5.912, 6.882, 20.135], [4.171, 6.535, 22.078], [9.822, 4.528, 16.121], [0.667, 8.972, 22.666], [5.841, 1.612, 17.728], [7.444, -0.028, 17.825], [7.661, 8.975, 22.666], [6.433, 1.29, 14.06], [2.431, 4.36, 20.836], [0.672, 6.531, 22.084], [7.684, 3.404, 19.363], [7.686, 5.346, 20.337], [0.752, 0.829, 19.49], [0.843, 1.911, 15.831], [7.868, 0.969, 16.121], [5.92, 9.455, 20.806], [3.866, 5.634, 15.302], [9.323, 9.816, 17.673], [2.686, 2.596, 15.984], [9.541, 7.841, 18.284], [5.927, 2.477, 19.755], [2.418, 7.785, 21.946], [5.765, 9.569, 17.113], [0.917, 8.767, 18.198], [10.524, 9.898, 15.38], [9.424, 6.879, 20.14], [9.415, 9.449, 20.82], [2.334, 7.312, 18.159], [3.768, 7.265, 12.239], [7.631, 5.923, 18.339], [5.166, 6.669, 13.929], [7.722, 6.285, 14.588], [4.825, 10.429, 13.576], [8.458, 10.237, 14.388], [0.574, 7.64, 13.575], [2.001, 7.958, 11.29], [0.686, 5.557, 14.634], [0.119, 3.912, 13.37]]}, "run_times": ["melt and quench of 2 cells with the learned potential PET-MAD, 64 runs (154 atoms): 1,945 to 4,539 s each on 4 vCPUs (AMD EPYC, Intel Xeon).", "r²SCAN relaxation in VASP, 128 runs (154 atoms): 628 to 22,147 s each on 16 vCPUs (AMD EPYC, Intel Xeon).", "HSE06 single point in VASP, 4 runs (154 atoms): 990 to 1,889 s each on 16 vCPUs (AMD EPYC)."]}